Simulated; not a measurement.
{"material": "amorphous Y₇₀La₃₀ oxynitride with 36% N", "family": "amorphous high-κ oxides", "design": {"base": "Y", "second": "La", "second_percent": 30, "third": null, "third_percent": 0, "fourth": null, "fourth_percent": 0, "nitrogen": 36}, "nominal_atomic_percent": {"La": 13.21, "N": 20.15, "O": 35.82, "Y": 30.82}, "method": "The learned potential PET-MAD-S 1.6 cooled 6 melts of about 100 atoms (starting temperature 4100 to 4300 K) at 91 to 280 K/ps, with its pressure corrected to DFT's, to 45% of their starting temperature, and then to 300 K in a few ps. r²SCAN+rVV10 then relaxed each glass's atoms and volume at 0 K. Springs kept the hot anions from pairing. So fast a quench leaves more disorder than a real glass has, and the composition may really crystallise or unmix. VASP then calculated the cells in r²SCAN+rVV10 at one k-point, without spin. A cell counts as relaxed if no force is over 0.15 eV/Å. A learned potential proposes how the ions follow a strain or a field, and directions in which it slides are pinned. That can leave one cell's modulus a fifth too high. The moduli are Voigt's averages, an upper bound. Neighbours are counted within 1.32 times the cation's usual distance to its three nearest anions, and their means are over the cations. The mean bond length averages each kind of bond's median. The formation energy is from the elements' crystals and molecules, whose runs had their own cutoff and k-meshes, with no correction. The electrons' responses are plain r²SCAN's. The spectrum is of independent electrons on a finer mesh, with the empty bands raised by HSE06's shift. Tauc's line is fitted where α is 30,000 to 200,000 per cm, and no gap is given where it ends well below the cells' lowest transitions. The index is at 633 nm, from ε∞ in a finite field, with that spectrum's dispersion.", "check_against_measurements": {"summary": "Against measurements on dense films and bulk glasses of oxides and oxynitrides, this method's mean error, and its root-mean-square error in a change, were: density 1% low and 5% (45 cases); Young's modulus 18% low and 21% (29 cases); index 1% high and 3% (34 cases); dielectric constant κ 3% low and 37% (76 cases); Tauc gap 13% low and 23% (31 cases, and 1 with no value). Over amorphous materials of all sorts, they were 1% high and 2% for 50 bond lengths, and 1% high and 13% for 53 coordination numbers. No formation energy or thermal conductivity was compared.", "properties": {"density": {"bar": "met", "least_change_taken_as_resolved": "12%"}, "Young's modulus": {"bar": "missed, with an error in a change of 21% (23% among films), against a bar of 11% and 64% for predicting no change", "least_change_taken_as_resolved": "26%"}, "refractive index": {"bar": "missed, with an error in a change of 4.1% among films, against a bar of 3.5% and 19% for predicting no change", "least_change_taken_as_resolved": "7%"}, "dielectric constant κ": {"bar": "missed, with an error in a change of 37% (45% among films), against a bar of 15% and 90% for predicting no change", "least_change_taken_as_resolved": "57%"}, "Tauc gap": {"bar": "missed, with an error in a change of 23%, against a bar of 9% and 39% for predicting no change", "least_change_taken_as_resolved": "26%"}, "mean bond length": {"bar": "missed, with an error in a change of 2.7% among films, against a bar of 2% and 22% for predicting no change", "least_change_taken_as_resolved": "4%"}, "mean coordination number": {"bar": "missed, with an error in a change of 13% (15% among films), against a bar of 10% and 69% for predicting no change", "least_change_taken_as_resolved": "17%"}}}, "known_limit": "In the comparison with measurements, five of nine films with much La or Zr had a calculated κ of 1.6 to 1.8 times the measured one, though two of LaLuO₃ had a third too little. So a rise in κ that comes from adding either may not be real.", "density_g_per_cm3": {"mean": 5.387, "standard_error": 0.021, "cells": 6}, "youngs_modulus_gpa": {"mean": 93.461, "standard_error": 3.519, "cells": 5}, "refractive_index": {"mean": 2.31, "standard_error": 0.01, "cells": 4}, "static_dielectric_constant": {"mean": 24.77, "standard_error": 1.698, "cells": 4}, "tauc_gap_ev": {"mean": 2.986, "standard_error": 0.034, "cells": 4}, "mean_coordination": {"mean": 5.491, "standard_error": 0.048, "cells": 6}, "mean_bond_length_angstrom": {"mean": 2.355, "standard_error": 0.003, "cells": 6}, "formation_energy_ev_per_atom": {"mean": -2.873, "standard_error": 0.009, "cells": 6}, "reuss_lower_bound_on_youngs_modulus_gpa": 86.517, "neighbours": {"La": {"N": {"number": 2.114, "median_distance_angstrom": 2.464}, "O": {"number": 3.671, "median_distance_angstrom": 2.493}}, "N": {"La": {"number": 1.38, "median_distance_angstrom": 2.464}, "Y": {"number": 3.066, "median_distance_angstrom": 2.304}}, "O": {"La": {"number": 1.343, "median_distance_angstrom": 2.493}, "Y": {"number": 2.903, "median_distance_angstrom": 2.291}}, "Y": {"N": {"number": 1.995, "median_distance_angstrom": 2.304}, "O": {"number": 3.371, "median_distance_angstrom": 2.291}}}, "spectrum": {"note": "Near and below the gap it includes the defect states that so fast a quench leaves.", "photon_energy_ev": [2.0, 2.5, 3.0, 3.5, 4.0, 4.5, 5.0, 5.5, 6.0], "epsilon_2": [0.0, 0.001, 0.049, 0.527, 1.63, 2.906, 4.08, 4.412, 4.43]}, "notes_on_the_results": {"remarks": ["3 of the 6 melts showed Bragg peaks at first, and ended amorphous only when cooled again, faster.", "Cell 1 gave no elastic constants. They came out unstable, which this method's noise can cause.", "HSE06's highest filled and lowest empty levels at Γ, which may be a defect's, lie 2.41, 2.92, 2.81, 2.63 eV apart in the cells. It puts the six levels on each side of the gap 0.76 eV further apart, on average, than r²SCAN does.", "Tauc's line is fitted to the cells' mean r²SCAN spectrum of independent electrons, raised by that much, where α is 30,000 to 200,000 cm⁻¹. α first reaches 10,000 cm⁻¹ at 3.25 eV and 100,000 cm⁻¹ at 3.90 eV.", "The cells' own indices are 2.303, 2.313, 2.336, 2.288, and those cells' mean density is 5.382 g/cm³."]}, "run_times": ["melt and quench on the learned potential PET-MAD-S 1.6 (with VASP's single points, to correct its pressure), 6 runs (100 to 102 atoms): 3,888 to 6,386 s each on 4 vCPUs (AMD EPYC, Intel Xeon).", "r²SCAN+rVV10 relaxation in VASP, 6 runs (100 to 102 atoms): 418 to 2,338 s each on 16 vCPUs (AMD EPYC, Intel Xeon).", "r²SCAN response to a field in VASP, 4 runs (100 to 102 atoms): 3,455 to 3,855 s each on 16 vCPUs (AMD EPYC, Intel Xeon).", "r²SCAN+rVV10 force constants in VASP, 4 runs (100 to 102 atoms): 683 to 1,527 s each on 16 vCPUs (AMD EPYC, Intel Xeon).", "r²SCAN+rVV10 elastic constants in VASP, with no result: 1,825 s on 16 vCPUs (Intel Xeon).", "HSE06 levels in VASP, 4 runs (100 to 102 atoms): 303 to 659 s each on 16 vCPUs (AMD EPYC).", "r²SCAN optical spectrum in VASP, 4 runs (100 to 102 atoms): 1,145 to 2,679 s each on 16 vCPUs (AMD EPYC).", "r²SCAN+rVV10 elastic constants in VASP, 5 runs (100 to 102 atoms): 980 to 1,911 s each on 16 vCPUs (AMD EPYC, Intel Xeon)."]}